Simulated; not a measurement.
{"step": "cyclo[CH2CH2CHCHCH]* → CpH* + H*", "abbreviations": {"CpH": "cyclopentadiene, C5H6"}, "face": "CoSi₂(110)", "about": "Part of a network of reactions for the thermal atomic layer deposition of CoSi2 on itself. The slab was cut from the crystal at rev-vdW-DF2's lattice (a = 5.349 Å), and is 7.6 Å thick, with its lowest 60% of atoms held and Co and Si outermost. In rev-vdW-DF2 its surface energy is 16% above that of the lowest face that was tried, (111), at chemical potentials midway between those of the film's equilibria with its two neighbouring solids. In rev-vdW-DF2's tests of this slab with Cl, CO and an adatom, a finer k-mesh than the energies' moved an energy of adsorption by up to 0.03 eV (1.8%), a wider cell (where the site was the same) by 0.02 eV (1.3%), and more held layers by 0.03 eV (1.8%), where the percentages are of those energies' mean size.", "method": "Plane-wave PAW DFT in our DFT code. rev-vdW-DF2 made the structures and vibrations, from starts that learned potentials proposed, and r²SCAN+rVV10, optB88-vdW and RPBE are single points on those structures. optB88-vdW is close kin to rev-vdW-DF2, so their agreement shows little, and RPBE has no dispersion, so it binds large fragments too weakly. A star marks what is adsorbed. Each fragment is alone in its cell on a clean face, where a film that grows is crowded and rough. Energies are electronic, with no zero-point energy unless they say so. The slab is Co30Si60, with its lowest 54 atoms held, in a cell of 1.21 nm² by 25 Å, with a dipole correction. Its k-mesh is 2×2 shifted for structures and 3×3 shifted for energies, which are extrapolated from a Gaussian smearing of 0.2 eV. Each energy had a search for lower electronic states. rev-vdW-DF2's also tested for a magnet, and the other methods have spin only where it found one. Wavenumbers are with the slab held still, so by the reduced mass the stretch of a bond to one of its atoms is too low, by up to about half where that atom is much the lighter. Reactants and products are each at their lowest found, and apart, from runs that aren't among those timed here. Atoms count as bonded within 1.22 times the sum of their covalent radii plus 0.1 Å, and hollows of different stacking aren't told apart.", "search": "The learned potential PET-MAD began 18 scans and 40 guesses with the bonds half made, and refined the lowest, which it also tried at 24 other places. Another learned potential climbed from 32 copies of the lowest tops. DFT tried 2 of the lowest paths, and a lower one may exist. Moves between sites and conformers are taken to be faster than the step. One calculator jumped between all these structures, which is the likely cause of any warning on its trajectory's energy.", "known_errors": ["Against 15 barriers of small molecules on Ru, Rh, Ir and NiAl, derived from measurements (three are those of functionals that match molecular beams, one of them RPBE), the mean absolute error was 0.41 eV (46% of the mean size) in rev-vdW-DF2, 0.50 (55%) in r²SCAN+rVV10, 0.35 (39%) in optB88-vdW and 0.16 (18%) in RPBE. On average rev-vdW-DF2 put the 7 from the gas 0.56 eV (77%) too low, the 5 splittings on the surface 0.29 eV (31%) too low and the 3 recombinations 0.28 eV (22%) too high. In rev-vdW-DF2, 29 differences between them of over 0.2 eV (0.87 on average) were 58% off, and 86% had the right sign. So rev-vdW-DF2 missed our pass mark (0.2 eV and 25%, with differences under 50% off and 85% right in sign). RPBE met it. Trends between faces are barely tested. No measured case had a halogen, a precursor or a large ligand, or was on Mo or a silicide.", "A random 162 steps were searched again on PET-MAD alone, about three times as hard and from another seed. In rev-vdW-DF2 its top was over 0.1 eV lower (about 14% of a typical barrier) in 24, and that much higher in 11. Only 10 of the lower ones were converged saddles that lead to the products, and those were at most 0.5 eV lower.", "As a test of the program alone, VASP made r²SCAN+rVV10 single points on the same structures for 1099 steps of smaller fragments without spin. Its barriers differed from our DFT code's by a mean 0.004 eV (0.6% of their mean size), and by at most 0.03."], "outcome": "The top is a saddle that was converged on DFT's forces, with a negative curvature along its mode. DFT relaxations from its two sides gave the structures before and after it. Those could stop at 0.05 eV/Å, so either may be a shelf and no true minimum.", "top_above_the_reactants_eV": {"rev-vdW-DF2": 0.66, "r²SCAN+rVV10": 0.4, "optB88-vdW": 0.86, "RPBE": 0.82, "range": "0.46 eV, 67% of their mean size (0.46 eV without RPBE)"}, "reaction_energy_eV": {"rev-vdW-DF2": -0.05, "r²SCAN+rVV10": -0.24, "optB88-vdW": 0.02, "RPBE": 0.12, "range": "0.36 eV, 335% of their mean size (0.26 eV without RPBE)", "signs": "differ, but only by RPBE's"}, "rates": {"about": "By transition-state theory, at kT/h over the highest in free energy of the top and the two sides, with no tunnelling, diffusion or count of equivalent paths. Where two fragments meet, a constant is per site, and is to be multiplied by both coverages. The adsorbate's atoms vibrate harmonically on a rigid slab, with imaginary modes and those under 50 cm⁻¹ raised to that, which understates the entropy of what is loosely bound.", "°C": [200, 300, 400], "forward": {"rev-vdW-DF2_zero_point_change_to_the_top_eV": -0.16, "rev-vdW-DF2_prefactor_over_the_top_at_300_°C_per_s": "1.5e+12", "log10_rate_constant_per_s": {"rev-vdW-DF2": [6.9, 7.9, 8.5], "r²SCAN+rVV10": [9.7, 10.1, 10.5], "optB88-vdW": [4.7, 6.1, 7.0], "RPBE": [5.1, 6.4, 7.3], "range": [5.0, 4.0, 3.5], "range_without_RPBE": [5.0, 4.0, 3.5]}}, "backward": {"rev-vdW-DF2_zero_point_change_to_the_top_eV": -0.04, "rev-vdW-DF2_prefactor_over_the_top_at_300_°C_per_s": "8.2e+12", "log10_rate_constant_per_s": {"rev-vdW-DF2": [5.8, 7.1, 8.0], "r²SCAN+rVV10": [6.5, 7.6, 8.5], "optB88-vdW": [4.3, 5.8, 6.9], "RPBE": [5.9, 7.1, 8.0], "range": [2.2, 1.8, 1.6], "range_without_RPBE": [2.2, 1.8, 1.6]}}}, "in_rev-vdW-DF2": {"apart": {"cyclo[CH2CH2CHCHCH]*": "C to 1 Co (×2); C to 1 Si", "CpH*": "C to 1 Co (×2); C to 1 Si (×2)", "H*": "H to 1 Co and 1 Si"}, "along_the_path": {"before": {"eV_against_the_top_on_the_structures_mesh": -0.19, "parting_C5–H7_Å": 1.17, "bonded": "C to 1 Co and 1 Si (×2); C to 1 Co; H to 1 Co; C to 1 Si"}, "top": {"eV_against_the_top_on_the_structures_mesh": 0.0, "parting_C5–H7_Å": 1.58, "bonded": "C to 1 Co and 1 Si (×2); C to 1 Co; H to 1 Co and 1 Si; C to 1 Si"}, "after": {"eV_against_the_top_on_the_structures_mesh": -0.07, "parting_C5–H7_Å": 2.04, "bonded": "C to 1 Co and 1 Si (×2); C to 1 Co; H to 1 Co and 1 Si; C to 1 Si"}}, "at_the_top": {"bonds_to_the_slab_Å": {"C1–Co(s)": [2.15], "C1–Si(s)": [2.18], "C3–Si(s)": [2.1], "C3–Co(s)": [2.12], "C5–Co(s)": [2.08], "H7–Co(s)": [1.57], "H7–Si(s)": [1.86], "C11–Si(s)": [1.96]}, "own_bonds_Å": {"C1–C3": 1.56, "C3–C5": 1.47, "C5–C8": 1.52, "C1–C11": 1.54, "C8–C11": 1.53}, "bader_charge_e": -1.28, "bader_charges_e": {"C1": -0.35, "C3": -0.4, "C5": -0.09, "C8": 0.05, "C11": -0.54}, "work_function_eV": {"clean": 5.09, "with_it": 4.29}, "d_band_centre_of_the_bonded_atoms_when_clean_eV": -1.17, "largest_move_of_a_slab_atom_Å": 0.26, "wavenumbers_cm-1": "672i 118 164 185 301 346 416 503 584 654 703 748 801 851 877 897 915 938 967 1003 1026 1054 1132 1138 1165 1220 1267 1281 1424 1690 2897 2973 2993 3013 3024 3039", "structure_Å": "C1 0.00 0.00 1.72; H2 -0.69 0.42 2.46; C3 0.01 -1.56 1.72; H4 -0.89 -2.11 2.00; C5 1.31 -2.03 2.22; H6 1.32 -2.95 2.81; H7 2.39 -2.55 1.20; C8 2.08 -0.82 2.72; H9 3.17 -0.92 2.64; H10 1.83 -0.66 3.79; C11 1.51 0.30 1.85; H12 1.74 1.32 2.19; Co(s) -0.15 1.28 0.00; Si(s) -0.50 -0.89 -0.21; Co(s) 1.24 -2.30 0.16; Si(s) 3.21 -3.69 -0.02; Si(s) 1.89 0.00 -0.05"}}, "run_times": ["a search for a fragment's poses with the learned potential PET-MAD (102 atoms): 945 s on 16 vCPUs (Intel Xeon).", "a search for a step's saddles with the learned potential PET-MAD (102 atoms): 900 s on 16 vCPUs (AMD EPYC).", "rev-vdW-DF2 search for a saddle and its ends in our DFT code, with the learned potential PET-MAD choosing the steps (102 atoms): 2,647 s on 16 vCPUs (Intel Xeon).", "rev-vdW-DF2 relaxation of a slab in our DFT code (90 atoms): 25 s on 16 vCPUs (AMD EPYC).", "rev-vdW-DF2 single point on a slab in our DFT code, with a search for lower electronic states, 3 runs (90 to 102 atoms): 59 to 470 s each on 16 vCPUs (AMD EPYC, Intel Xeon).", "r²SCAN+rVV10 single point on a slab in our DFT code, with a search for lower electronic states, 2 runs (90 to 102 atoms): 132 to 367 s each on 16 vCPUs (AMD EPYC, Intel Xeon).", "optB88-vdW single point on a slab in our DFT code, with a search for lower electronic states, 2 runs (90 to 102 atoms): 46 to 154 s each on 16 vCPUs (AMD EPYC, Intel Xeon).", "RPBE single point on a slab in our DFT code, with a search for lower electronic states, 2 runs (90 to 102 atoms): 38 to 42 s each on 16 vCPUs (AMD EPYC).", "searches for saddles and their ends with a learned potential, and not DFT (102 atoms): 22 s on one shared H100.", "rev-vdW-DF2 force constants of an adsorbate by finite differences in our DFT code, 2 runs (102 atoms): 678 to 986 s each on 16 vCPUs (Intel Xeon)."]}